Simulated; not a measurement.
{"formula": "La2Ni2GeP", "space_group": "P-6m2", "property": "relaxed structure and formation energy", "method": {"name": "r²SCAN", "program": "dft", "known_error": "On alloys and other crystals with few anions or none in our tests, it missed measured formation enthalpies by 0.05 eV per atom and volumes by 1.5% on average. Its competing phases and elements may have used any of our builds. Put on one zero, their energies agreed within 0.13 meV per atom in nine of ten, but about one magnetic run in fifty ended in another state."}, "notes": ["A learned potential took the relaxation's first steps, and DFT finished it. No distortion of lower symmetry was looked for, except any that an order of spins or orbitals brings, so the crystal may be unstable against one.", "The hull is built from a list of measured and predicted phases of these elements, in the same method. Most of those were relaxed by a learned potential and then loosely by DFT, which in a few left the potential's cell as it was.", "In our tests the cohesive energies of 22 transition metals missed by 0.4 eV per atom on average, and a compound carries its elements' errors in proportion.", "The states at the Fermi level are averaged over about 0.1 eV.", "A label such as Ni1 counts that element's sites, in the structure's order.", "Our list of phases has no other structure of this formula, so none was compared."], "structure": {"cell": {"a": 4.081, "c": 8.4}, "sites": [["La", "2g", 0, 0, 0.2435], ["Ni", "1c", "1/3", "2/3", 0], ["Ni", "1f", "2/3", "1/3", 0.5], ["Ge", "1d", "1/3", "2/3", 0.5], ["P", "1e", "2/3", "1/3", 0]], "relaxed_in": "r²SCAN", "before_relaxation": {"source": "a calculated one from the Open Quantum Materials Database", "space_group": "P-6m2", "cell": {"a": 4.104, "c": 8.334}, "sites": [["La", "2g", 0, 0, 0.2416], ["Ni", "1c", "1/3", "2/3", 0], ["Ni", "1f", "2/3", "1/3", 0.5], ["Ge", "1d", "1/3", "2/3", 0.5], ["P", "1e", "2/3", "1/3", 0]]}}, "values": {"formation_energy_eV_per_atom": -1.005, "energy_above_hull_meV_per_atom": 16, "cohesive_energy_eV_per_atom": 5.08, "band_gap_eV": 0.0, "states_at_fermi_level_per_eV_per_atom": 0.5, "unenhanced_sommerfeld_coefficient_mJ_per_K2_per_mol_of_atoms": 1.18, "density_g_per_cm3": 6.84, "volume_Å3_per_atom": 20.19, "magnetic_order": "none", "dimensions_of_bonding": 3, "is_polar": false, "nearest_neighbours_Å": {"Ni–Ge": 2.36, "Ni–P": 2.36, "La–Ni": 3.12}, "neighbours": {"La": "6 Ni (3 at 3.12 and 3 at 3.19 Å), 3 P at 3.12 Å and 3 Ge at 3.19 Å", "Ni1": "3 P at 2.36 Å and 6 La at 3.12 Å [NiP₃ trigonal plane]", "Ni2": "3 Ge at 2.36 Å and 6 La at 3.19 Å", "Ge": "3 Ni at 2.36 Å and 6 La at 3.19 Å", "P": "3 Ni at 2.36 Å and 6 La at 3.12 Å"}, "lowest_mixture_of_other_formulas": [{"formula": "LaNiGe", "space_group": "I4_1md", "share_of_atoms": 0.5, "formation_energy_eV_per_atom": -0.765, "structure_is_by_analogy": true}, {"formula": "LaNiP", "space_group": "P6_3/mmc", "share_of_atoms": 0.5, "formation_energy_eV_per_atom": -1.277}], "energy_above_that_mixture_meV_per_atom": 16}, "notes_on_the_results": {"notes": ["Through its 3 P, La shares a face with 1 La, edges with 3 Ni, and corners with 12 La (La–P–La 82 to 136°) and 3 Ni. Through its 3 P, Ni1 shares edges with 6 La, and corners with 6 La and 6 Ni (Ni–P–Ni 120°). That count leaves out Ge.", "The formation energy is relative to double hcp La, ferromagnetic fcc Ni, diamond Ge and black P (measured enthalpies usually start from red P or else from white P, which lies higher).", "No lower state came from starting with parallel or opposed spins. The first, coarse run had moments, which died in the relaxation."]}, "run_times": {"relaxation_and_ground_state": ["The learned potential PET-OMat, first guess at the structure, which DFT may not use (6 atoms): 11 s on 4 vCPUs (AMD EPYC).", "r²SCAN single point, 10 runs: from 8 s (6 atoms, 405 k-points, light settings) to 43 s (12 atoms, 243 k-points, spin-polarised, light settings) on 4 vCPUs (AMD EPYC), summing to 2.6 min.", "r²SCAN single point, 2 runs (12 atoms, spin-polarised, light settings): 21 s (250 k-points) and 23 s (300 k-points) on 16 vCPUs (AMD EPYC).", "r²SCAN relaxation, 2 runs (6 atoms, 405 k-points, spin-polarised): 14 s (4 steps) and 17 s (5 steps) on 16 vCPUs (AMD EPYC).", "r²SCAN single point with band energies (6 atoms, 500 k-points, bands at 158 k-points): 21 s on 4 vCPUs (AMD EPYC).", "Together these used 33 vCPU-minutes."]}}